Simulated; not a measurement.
{"formula": "InGaO3", "space_group": "R-3", "property": "surface energy and band edges", "of": {"face": "(0 1 -1 2)", "termination": "O, with O at 0.17 Å and In at 0.37 Å beneath it as cut"}, "method": {"name": "r²SCAN on a slab, with HSE06 for the band edges that are marked so", "program": "dft", "known_error": "In our tests on ten faces, ionisation energies were on average 0.4 eV off in HSE06 and 0.8 in r²SCAN, and up to 1.1 and 1.7 too low (MgO), and seven faces' affinities 0.3 and 0.4 eV off on average, and up to 0.9 and 1.2; the surface energy is untested."}, "notes": ["The band edges are the crystal's own, and leave out the face's states in the gap.", "The cut breaks 6.8 Ga–O (1.95 Å) and 6.8 In–O (2.11 Å) bonds per nm², for the two new faces together.", "The slab is bare and stoichiometric. A learned potential (PET-OMat) chose its cut and starting positions, from which r²SCAN relaxed it, with its middle held. A reconstruction may have been missed.", "The remaining notes are on the crystal's structure and ground state.", "The gap of an oxide of Zn, Cd, In or tetravalent Sn in r²SCAN is often half the real one."], "structure": {"cell": {"a": 5.226, "c": 14.113}, "sites": [["In", "6c", 0, 0, 0.1382], ["Ga", "6c", 0, 0, 0.3504], ["O", "18f", 0.0223, 0.3797, 0.9216]], "relaxed_in": "r²SCAN", "starting_structure": "a calculated one from the Alexandria database", "slab": {"atoms": 50, "thickness_A": 19.0, "surface_cell": {"a": 5.23, "b": 5.59, "gamma": 90.0}}}, "values": {"surface_energy_J_per_m2": 1.36, "ionisation_energy_eV": 6.78, "electron_affinity_eV": 4.35, "ionisation_energy_hse06_eV": 7.43, "electron_affinity_hse06_eV": 4.01, "gap_at_face_eV": 2.09, "filled_surface_states_above_valence_top_eV": 0.34, "tensile_surface_stress_averaged_over_directions_N_per_m": 1.3, "outer_atoms_move_out_from_slab_middle_A": {"O": -0.04}}, "ground_state": {"method": "r²SCAN", "program": "dft", "energy_above_hull_meV_per_atom": 44, "magnetic_order": "none"}, "notes_on_the_results": {"notes": ["The remaining notes are on the crystal's structure and ground state.", "The crystal lies 44 meV per atom above another structure of this formula, a measured one (COD 4031807) in space group P6_3/mmc."]}, "run_times": {"this_property": ["The learned potential PET-OMat, first guess at the structure, which DFT may not use (10 atoms): 12 s on 4 vCPUs (Intel Xeon).", "The learned potential PET-OMat, screening and relaxations of candidate slabs, 3 runs (at most 128 atoms): from 48 s (1 face) to 6.2 min (14 faces) on 16 vCPUs (AMD EPYC), summing to 8.0 min.", "r²SCAN relaxation in a fixed cell, 6 runs (cell with vacuum): from 13 s (30 atoms, 16 k-points, 6 steps) to 26 s (50 atoms, 12 k-points, 5 steps) on 16 vCPUs (AMD EPYC), summing to 1.9 min.", "r²SCAN single point, 7 runs: from 10 s (10 atoms, 96 k-points) to 17 s (30 atoms, 16 k-points, cell with vacuum) on 4 vCPUs (AMD EPYC), summing to 93 s.", "r²SCAN single point, 5 runs (16 k-points, cell with vacuum): from 9 s to 21 s (both of those: 50 atoms) on 16 vCPUs (AMD EPYC), summing to 70 s.", "r²SCAN single point with band energies, 3 runs (50 atoms, 16 k-points, cell with vacuum): from 17 s (bands at 14 k-points) to 41 s (bands at 38 k-points) on 16 vCPUs (AMD EPYC), summing to 92 s.", "r²SCAN single point with band energies, 2 runs (10 atoms, bands at 1 k-point): 5 s (4×4×4 k-mesh) and 6 s (98 k-points) on 4 vCPUs (AMD EPYC).", "HSE06 single point with band energies (10 atoms, 98 k-points, bands at 3 k-points): 18 s on 16 vCPUs (AMD EPYC).", "HSE06 single point, 3 runs (30 atoms, 9 k-points, cell with vacuum): 56 s to 3.0 min each on 16 vCPUs, summing to 6.6 min.", "Together these used 5.3 vCPU-hours.", "These runs were for 3 cuts of its faces together."]}}